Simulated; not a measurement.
{"material": "amorphous SiO₂/largely crystalline HfO₂ with an oxide layer of 50% Ag and 50% V", "family": "dipole layers between amorphous silica and largely crystalline hafnia", "design": {"dopant": "Ag", "codopant": "V", "share": 50}, "added_cations_1e14_per_cm2": {"Ag": 3.63, "V": 3.63}, "method": "Learned potentials made this structure. NEP89 quenched the two films, and PET-MAD relaxed them, and then, with every mass set to 25 u, melted the middle of the stack at 5000 K, held it at 3200 K for 4.5 ps, cooled it to 1400 K in 9 ps and then to 100 K, and relaxed it. r²SCAN at 500 eV (PAW, Γ point, dipole correction) then relaxed it for up to 12 steps, towards 0.12 eV/Å. Atoms tagged 0 stayed where the potentials put them, and those tagged 2 moved as one body. The undoped stacks' and crystalline oxides' values were calculated beforehand in the DFT code, with the same PAW files. A threshold shift is the vacuum step of a blank, which is the same stack with a layer of HfO₂, less this stack's.", "check_against_measurements": "This method missed its check: for six elements, differences between mean shifts were 0.32 V off, where 0.25 was allowed and predicting no change gives 0.44. That supports a large change's direction, and not its size. The other quantities are unchecked. No measured shift was compared for Ag. No measured shift was compared for V.", "limits": "There is no silicon channel, gate metal or fixed charge, and the layer was put at the interface by hand. The potentials have no explicit long-range electrostatics. PET-MAD's energies favour large dipoles more than r²SCAN's do, so it probably exaggerates differences between layers. The slab's free faces can set its gap. The melt's height is fixed by an assumed volume for each oxide, which the added thickness mostly repeats.", "note": "This is one small glass. Its step scatters from glass to glass by 0.6 to 1.2 V, depending on the layer, so only the mean of many is a prediction. A state's shares are as the DFT code divides it among the atoms, and another division would give other shares.", "zero_of_the_shifts": "The blank only adds HfO₂ to HfO₂, which should shift nothing, yet its vacuum step lies 0.26 ± 0.05 V from that of the stack with no layer, for an unknown cause. So the zero of these shifts is unsure by about that much, and those from the blank were mostly more negative than the measured ones.", "threshold_shift_of_all_cells_V": {"mean": -0.588, "standard_error": 0.077, "cells": 123, "mean_from_the_stack_with_no_layer": -0.32}, "r2SCAN": {"vacuum_step_hafnia_less_silica_eV": -1.352, "slab_gap_eV": 1.555, "highest_filled_state_shares": {"O": 0.37, "Si": 0.01, "Hf": 0.0, "V": 0.01, "Ag": 0.61}, "lowest_empty_state_shares": {"O": 0.24, "Si": 0.01, "Hf": 0.01, "V": 0.73, "Ag": 0.0}, "threshold_shift_V": -0.592, "largest_force_left_eV_per_angstrom": 0.26, "dopants": {"Ag": {"effective_coordination_number": 2.95, "oxygen_bond_angstrom": 2.264, "share_of_its_oxygens_on_Si": 0.45, "share_of_its_oxygens_on_Hf": 0.18}, "V": {"effective_coordination_number": 3.71, "oxygen_bond_angstrom": 1.714, "share_of_its_oxygens_on_Si": 0.38, "share_of_its_oxygens_on_Hf": 0.31}}, "Si_O_Si_bridges": 44, "oxygens_on_one_Si": 8, "O_O_bonds": 0}, "structure_from_the_learned_potentials": {"cell_angstrom": [10.5, 10.5, 29.0], "elements": "O O O O O Si Si O Si Si Si Si O O O O O O Si O O O Si O Si Si O Si Si O O O O O O Si O O O O Si O O O O Si Si Si O O O Si Si Si O O O O O O O Si O O O Si O O Si Si O O Hf Hf O Hf Hf O Hf O O O O O Hf O O O O Hf O O Hf Hf Hf Hf Hf O Hf O O Hf Hf O O O O O O O O Hf O O Hf O Hf O O O O O Hf O O Hf O O O O O Hf O O O O Hf O Hf O O O Hf O V Ag O O O O O V Ag O O O O O Ag O Ag V O V", "tags": "11100010101011010011110001001100010111001110101101010011110111000111000021212112221112111112212111112221211122222222222121111112212221112112122211111111111111111111", "positions_angstrom": [[7.255, 0.593, 9.682], [1.404, 7.769, 9.771], [8.303, 9.981, 12.603], [3.056, 2.138, 5.162], [9.836, 2.84, 7.455], [6.588, 8.017, 8.411], [7.303, 8.723, 12.921], [6.633, 6.939, 7.207], [2.862, 8.229, 9.225], [5.746, 5.693, 6.719], [3.884, 5.871, 13.318], [9.728, 3.36, 5.9], [9.402, 9.635, 10.233], [1.071, 3.117, 11.729], [7.892, 8.933, 8.257], [2.554, 0.982, 11.2], [4.562, 0.267, 6.329], [6.863, 2.815, 7.395], [5.234, 7.631, 11.094], [3.644, 3.333, 11.475], [7.514, 2.48, 11.534], [6.25, 7.322, 9.853], [1.737, 2.535, 5.995], [1.404, 1.349, 7.072], [3.181, 6.99, 6.575], [0.857, 6.216, 9.859], [0.522, 5.616, 8.404], [4.098, 9.515, 7.196], [9.706, 9.829, 11.797], [5.617, 5.232, 16.545], [2.936, 9.624, 8.347], [5.341, 8.984, 8.085], [10.031, 4.957, 6.025], [0.053, 0.693, 11.984], [1.696, 6.51, 6.174], [1.059, 1.612, 11.091], [4.383, 9.854, 14.467], [10.125, 6.066, 13.596], [3.284, 7.019, 8.209], [5.412, 4.876, 8.081], [3.792, 1.764, 11.955], [0.554, 1.675, 9.566], [4.807, 6.356, 12.029], [1.871, 3.975, 6.764], [2.458, 5.255, 12.825], [6.883, 3.196, 5.8], [9.715, 6.98, 12.354], [2.28, 4.214, 11.601], [3.531, 8.483, 6.073], [3.55, 7.082, 14.32], [0.426, 2.668, 5.04], [5.64, 9.376, 15.393], [5.512, 3.273, 8.195], [0.095, 1.511, 8.027], [10.123, 6.284, 10.924], [5.964, 8.737, 12.014], [2.011, 5.186, 10.348], [8.133, 7.387, 12.472], [6.562, 4.777, 5.67], [5.212, 1.117, 11.525], [6.01, 0.056, 16.391], [8.469, 10.213, 9.041], [9.449, 0.382, 7.929], [4.343, 6.039, 5.995], [8.344, 2.953, 5.192], [6.479, 1.705, 10.628], [5.666, 2.746, 9.676], [3.831, 8.271, 10.54], [0.892, 5.282, 6.865], [4.426, 1.811, 5.953], [4.299, 2.592, 7.376], [5.72, 2.302, 5.105], [7.489, 1.77, 23.53], [0.502, 2.789, 19.762], [2.236, 0.626, 23.95], [0.528, 8.001, 19.817], [3.988, 1.777, 23.53], [5.79, 9.443, 20.245], [9.279, 0.169, 18.77], [2.233, 5.88, 23.958], [0.485, 3.03, 21.951], [9.236, 8.32, 23.899], [3.856, 6.89, 18.088], [9.598, 3.38, 14.886], [4.007, 2.93, 19.887], [5.74, 0.626, 23.953], [4.006, 4.297, 18.462], [9.328, 5.603, 16.438], [0.36, 1.372, 18.237], [7.536, 2.797, 19.802], [9.271, 9.403, 20.34], [0.483, 5.555, 22.143], [3.984, 7.03, 23.528], [2.06, 0.1, 18.278], [9.236, 9.688, 22.421], [5.875, 5.435, 18.581], [7.494, 7.979, 19.836], [5.825, 4.17, 20.308], [9.29, 5.494, 18.511], [0.4, 9.38, 18.294], [9.234, 5.878, 23.96], [0.485, 1.773, 23.531], [5.737, 9.691, 22.425], [5.603, 1.719, 19.554], [5.736, 5.882, 23.957], [7.623, 9.377, 18.377], [4.626, 4.648, 14.09], [2.198, 4.153, 20.302], [7.488, 0.305, 22.132], [5.735, 3.068, 23.905], [9.237, 3.065, 23.913], [2.235, 9.694, 22.421], [2.232, 8.321, 23.893], [0.485, 8.281, 21.94], [7.486, 7.027, 23.53], [0.485, 0.308, 22.135], [9.235, 4.437, 22.438], [7.495, 3.028, 21.951], [5.732, 8.322, 23.899], [2.604, 0.706, 16.38], [3.986, 8.282, 21.941], [2.317, 6.896, 20.064], [2.193, 5.454, 18.592], [7.611, 5.198, 14.398], [4.021, 9.787, 18.394], [5.965, 0.074, 18.395], [9.274, 6.898, 20.055], [7.49, 8.277, 21.943], [3.985, 5.554, 22.144], [9.249, 1.631, 20.18], [3.989, 0.308, 22.137], [5.736, 4.442, 22.435], [2.238, 3.068, 23.905], [7.521, 4.129, 18.325], [2.468, 1.683, 19.52], [1.761, 10.221, 14.055], [0.484, 7.029, 23.527], [5.64, 6.939, 19.966], [3.974, 8.209, 19.788], [9.234, 0.621, 23.951], [2.193, 9.449, 20.205], [7.488, 5.554, 22.144], [2.233, 4.441, 22.434], [3.988, 3.03, 21.948], [3.559, 7.266, 16.262], [6.526, 3.965, 12.875], [2.412, 8.347, 16.419], [7.695, 1.406, 18.178], [7.515, 6.625, 18.309], [6.87, 8.876, 14.453], [0.536, 4.153, 18.323], [3.022, 0.455, 14.734], [8.407, 2.503, 16.428], [2.86, 5.424, 16.349], [5.143, 8.058, 16.206], [10.464, 8.478, 12.346], [3.504, 1.749, 13.556], [4.361, 2.828, 16.187], [2.359, 8.447, 12.768], [0.548, 6.643, 18.283], [8.85, 2.37, 13.2], [4.315, 4.394, 15.881], [9.257, 4.151, 20.229], [9.175, 5.068, 14.845]]}, "structure_after_r2SCAN": {"cell_angstrom": [10.5, 10.5, 29.0], "elements": "O O O O O Si Si O Si Si Si Si O O O O O O Si O O O Si O Si Si O Si Si O O O O O O Si O O O O Si O O O O Si Si Si O O O Si Si Si O O O O O O O Si O O O Si O O Si Si O O Hf Hf O Hf Hf O Hf O O O O O Hf O O O O Hf O O Hf Hf Hf Hf Hf O Hf O O Hf Hf O O O O O O O O Hf O O Hf O Hf O O O O O Hf O O Hf O O O O O Hf O O O O Hf O Hf O O O Hf O V Ag O O O O O V Ag O O O O O Ag O Ag V O V", "tags": "11100010101011010011110001001100010111001110101101010011110111000111000021212112221112111112212111112221211122222222222121111112212221112112122211111111111111111111", "positions_angstrom": [[7.329, 0.582, 9.71], [1.456, 7.759, 9.77], [8.453, 9.996, 12.493], [3.056, 2.138, 5.162], [9.836, 2.84, 7.455], [6.588, 8.017, 8.411], [7.501, 8.711, 12.829], [6.633, 6.939, 7.207], [2.912, 8.234, 9.245], [5.746, 5.693, 6.719], [4.108, 5.87, 13.352], [9.728, 3.36, 5.9], [9.532, 9.631, 10.17], [1.219, 3.144, 11.72], [7.892, 8.933, 8.257], [2.7, 1.053, 11.059], [4.562, 0.267, 6.329], [6.863, 2.815, 7.395], [5.309, 7.666, 11.091], [3.796, 3.35, 11.517], [7.646, 2.557, 11.455], [6.308, 7.314, 9.849], [1.737, 2.535, 5.995], [1.404, 1.349, 7.072], [3.181, 6.99, 6.575], [0.956, 6.202, 9.845], [0.522, 5.616, 8.404], [4.098, 9.515, 7.196], [9.874, 9.845, 11.724], [6.233, 5.142, 16.502], [2.936, 9.624, 8.347], [5.341, 8.984, 8.085], [10.031, 4.957, 6.025], [0.229, 0.699, 11.94], [1.696, 6.51, 6.174], [1.193, 1.651, 11.037], [4.824, 9.846, 14.49], [10.456, 6.219, 13.597], [3.284, 7.019, 8.209], [5.412, 4.876, 8.081], [3.912, 1.755, 11.914], [0.58, 1.725, 9.553], [4.937, 6.384, 12.033], [1.871, 3.975, 6.764], [2.669, 5.228, 12.906], [6.883, 3.196, 5.8], [9.904, 7.03, 12.298], [2.44, 4.243, 11.63], [3.531, 8.483, 6.073], [3.856, 7.025, 14.444], [0.426, 2.668, 5.04], [6.091, 9.364, 15.388], [5.512, 3.273, 8.195], [0.095, 1.511, 8.027], [10.235, 6.222, 10.926], [6.115, 8.733, 12.001], [2.141, 5.218, 10.377], [8.313, 7.355, 12.413], [6.562, 4.777, 5.67], [5.356, 1.131, 11.546], [6.582, -0.009, 16.392], [8.511, 10.188, 9.043], [9.449, 0.382, 7.929], [4.343, 6.039, 5.995], [8.344, 2.953, 5.192], [6.581, 1.731, 10.617], [5.708, 2.728, 9.665], [3.929, 8.283, 10.506], [0.892, 5.282, 6.865], [4.426, 1.811, 5.953], [4.299, 2.592, 7.376], [5.72, 2.302, 5.105], [8.224, 1.633, 23.509], [1.226, 2.654, 19.744], [2.971, 0.489, 23.928], [1.237, 7.873, 19.803], [4.723, 1.64, 23.508], [6.513, 9.311, 20.225], [9.982, 0.049, 18.76], [2.968, 5.743, 23.936], [1.221, 2.893, 21.93], [9.971, 8.183, 23.878], [4.499, 6.797, 18.082], [10.089, 3.337, 14.699], [4.723, 2.805, 19.867], [6.476, 0.489, 23.932], [4.722, 4.158, 18.41], [9.981, 5.489, 16.398], [1.065, 1.247, 18.245], [8.256, 2.678, 19.777], [9.982, 9.268, 20.321], [1.219, 5.418, 22.121], [4.719, 6.893, 23.506], [2.753, -0.038, 18.252], [9.972, 9.551, 22.399], [6.599, 5.292, 18.533], [8.205, 7.85, 19.809], [6.552, 4.05, 20.273], [10.01, 5.371, 18.491], [1.089, 9.255, 18.285], [9.969, 5.741, 23.939], [1.22, 1.636, 23.509], [6.472, 9.554, 22.403], [6.319, 1.602, 19.534], [6.471, 5.745, 23.935], [8.326, 9.25, 18.348], [4.972, 4.678, 14.074], [2.93, 4.013, 20.284], [8.224, 0.168, 22.111], [6.47, 2.931, 23.883], [9.972, 2.928, 23.891], [2.97, 9.557, 22.4], [2.968, 8.184, 23.872], [1.22, 8.144, 21.919], [8.222, 6.89, 23.508], [1.22, 0.171, 22.113], [9.971, 4.3, 22.416], [8.23, 2.891, 21.93], [6.467, 8.185, 23.878], [3.122, 0.651, 16.345], [4.722, 8.145, 21.92], [3.022, 6.767, 20.066], [2.896, 5.324, 18.594], [8.062, 5.117, 14.472], [4.726, 9.68, 18.397], [6.673, -0.045, 18.391], [9.988, 6.765, 20.03], [8.226, 8.14, 21.922], [4.72, 5.417, 22.123], [9.954, 1.503, 20.171], [4.724, 0.171, 22.116], [6.471, 4.305, 22.413], [2.973, 2.93, 23.883], [8.233, 3.994, 18.273], [3.201, 1.562, 19.472], [2.116, 9.91, 14.183], [1.219, 6.892, 23.505], [6.34, 6.812, 19.897], [4.68, 8.093, 19.779], [9.97, 0.484, 23.929], [2.898, 9.321, 20.184], [8.223, 5.417, 22.122], [2.968, 4.304, 22.412], [4.723, 2.893, 21.926], [4.095, 7.216, 16.329], [6.736, 3.987, 12.859], [2.966, 8.34, 16.569], [8.407, 1.286, 18.155], [8.233, 6.492, 18.292], [7.245, 8.818, 14.402], [1.252, 4.02, 18.31], [3.364, 0.297, 14.695], [9.021, 2.406, 16.344], [3.433, 5.334, 16.415], [5.645, 8.019, 16.195], [10.624, 8.51, 12.28], [3.604, 1.633, 13.508], [5.003, 2.748, 16.037], [1.489, 7.727, 14.531], [1.258, 6.519, 18.256], [9.102, 2.516, 13.0], [4.891, 4.327, 15.881], [9.971, 4.022, 20.196], [9.646, 5.013, 14.808]]}, "run_times": ["melt and quench of 2 cells with the learned potential PET-MAD, 64 runs (164 atoms): 2,254 to 5,257 s each on 4 vCPUs (AMD EPYC, Intel Xeon).", "r²SCAN relaxation, 126 runs (164 atoms): 85 to 1,202 s each on 16 vCPUs (AMD EPYC, Intel Xeon).", "HSE06 single point, 4 runs (164 atoms): 884 to 1,703 s each on 16 vCPUs (Intel Xeon)."]}